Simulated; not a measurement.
{"film": "amorphous InGaZnO₄ of low density (5.53 g/cm³)", "defect": "one H in an oxygen vacancy", "method": "Plane-wave PAW DFT in VASP 6.6.1, with the potentials In_d, Ga_d_GW, Zn, O and H, at 450 eV, in a periodic amorphous cell of about 72 metal atoms, made self-consistent at the one k-point (¼, ¼, ¼). Each run begins with a rough one in PBEsol, which in a charged cell gives a BRMIX warning, as it starts from neutral atoms. Every run is a single point at a structure that r²SCAN relaxed in our DFT code, in a cell that a learned potential had quenched. A defect's structure is a minimum from a search about one site. It needn't be the lowest there, nor its charge the stable one. The cell has one defect for about 100 O, and a uniform background cancels any charge. Its O are matched to the perfect film's by the least movement, which also names any vacant site, and a distance from the defect is from the nearest of that site and its H. r²SCAN and LAK are meta-GGAs, and HSE06 is a screened hybrid. A shift is a core electron's binding energy, as XPS sees it, less its element's mean in the perfect cell. An initial-state shift has no hole, and is that of the depth of r²SCAN's 1s level, for the metals too. A shift with the hole comes from the cost in total energy of taking an electron from one atom's O 1s, In 3d, Ga 2p or Zn 2p shell and out of the cell, while the valence electrons relax, without spin, and the atoms and the other core electrons are held. That cost less the 1s level's depth is set against its mean over eight O, or two atoms of that metal, drawn at random from the perfect cell, and the difference is added to the initial-state shift. A defect's cell is aligned with the perfect one on the levels of the half of the atoms that lie furthest from the defect. The atoms described are any hydroxyl's O, the nearest metal to any H on metal and, where electrons are trapped, the nearby metal or pair of metals whose spheres gain most s electrons in r²SCAN. Beside an H, those must also match the metals that hold the electrons in our DFT code. If that leaves no O or no metal, the most changed one is added, which is that within 4 Å whose 1s level the defect moves most, up or down. In, Ga and Zn count as bonded to O within 2.65, 2.35 and 2.5 Å, and to H within 2.45, 2.2 and 2.25, and H to O within 1.3.", "film's_making": "The film is modelled by 8 cubic, periodic and stoichiometric cells of 168 atoms, with no surface and no hydrogen of their own. A learned potential cooled each from a melt, at 10 K/ps from 1,900 to 700 K, in a swollen box that it then released, which left it less dense, with wider voids. r²SCAN relaxed the cells to zero pressure, though a cube keeps a shear stress of about 1 GPa, and aged them: it put a vacancy (neutral, and +2) or a proton at each O, or a hydride beside each metal atom, relaxed, undid that and relaxed again, and kept any form that was over 0.04 eV lower with no O–O or metal–metal bond. A wider search can still find lower ones. A sputtered or ALD film isn't made so, and its structure may differ.", "known_errors": "An initial-state shift can have the wrong sign beside a defect: in our first 450 or so defects, r²SCAN's hole added 0.4 to 1.0 eV at a hydroxyl, and took 0.3 to 1.0 eV from a metal with trapped electrons, 0.2 ± 0.1 from a hydride's metal and 0.1 ± 0.2 from an O beside a vacancy. Beside a charged defect that was alone, with no free carriers, the shifts would be roughly 0.2 eV higher for each positive charge and lower for each negative one, which can be 100% of them, and that isn't added. The few drawn atoms leave the zero of the shifts with a hole unsure by about 0.04 eV, or 8% of a shift of 0.5 eV. In five defects' cells, a cutoff of 600 eV or four k-points moved r²SCAN's shifts by at most 0.01 eV, or 2% of their mean size. Between gases, such shifts were within about 5% of those of PySCF with all electrons, though each metal had only two or three gases. No larger cell was tried, and no second code has repeated a film.", "lab_check": "Against hydroxyls' measured O 1s shifts in eight crystalline hydroxides and oxyhydroxides, r²SCAN's were 14% (0.16 eV) off on average, mostly too small, which passes our bar of 25%. LAK's and HSE06's were 12% off. In amorphous InGaZnO₄, ZnGa₂O₄ and ZnAl₂O₄, seven separations of O 1s from a metal's line, less the same in that metal's own oxide, were 92% (0.23 eV) off in r²SCAN, which misses that bar, though the sources themselves scatter by 0.1 to 0.3 eV. The shifts of metal–metal bonds in GaSe and InSe had the right sign and were 33% too small, but are too few for a test. No shift at a vacancy or a hydride was checked.", "series": "XPS shifts: single H atoms in oxygen vacancies in amorphous InGaZnO₄ of low density (5.53 g/cm³)", "cell": {"name": "cell 4, site 114", "atoms_with_no_defect": "In24 Ga24 Zn24 O96", "side_Å": 13.16, "film's_density_g/cm³": 5.53}, "charge": "+1", "hydrogen_is": "H on metal", "metals_about_the_vacant_site_in_the_perfect_film": "InGa2Zn", "atoms_within_4_Å_of_the_defect_or_described_below,_by_their_numbers_in_this_cell,_xyz_in_Å": "the vacant site: -0.19 -0.32 -0.04; H 167: 0.00 0.00 0.00; Ga 35: 1.33 -0.31 -0.80; O 147: -1.52 -0.61 -1.93; In 22: 0.83 0.02 2.20; O 134: 2.25 -0.78 0.79; Ga 24: -2.13 0.96 -1.10; O 156: -2.45 0.80 0.69; O 96: 0.06 1.88 1.89; Zn 66: -1.88 -2.19 -1.03; O 105: 2.10 1.30 -1.44; O 77: 1.40 -1.37 -2.25; O 128: -1.13 2.39 -1.72; O 94: -0.09 -1.66 2.89; Ga 33: -1.79 1.97 1.90; Zn 69: 0.79 2.59 -2.02; Zn 53: -1.67 -2.46 2.25; O 98: -2.14 -3.28 0.54; In 8: -0.37 -1.51 -3.45; O 104: -0.53 -3.49 -1.83", "atoms": [{"line": "O 1s of atom 156", "is": "the most changed O within 4 Å", "neighbours_(and_how_many_O_each_metal_has)": "Ga at 1.81 Å (4 O), Ga at 1.83 Å (4 O)", "from_the_defect_Å": 2.63, "in_the_perfect_film": "Ga at 1.86 Å (4 O), Ga at 1.91 Å (5 O), Zn at 2.20 Å (4 O)", "moved_from_there_Å": 0.31, "initial-state_shift_in_r²SCAN_eV": -0.63, "of_which_the_change_from_the_perfect_film_eV": -0.62, "shift_with_the_hole_eV": {"r²SCAN": -0.51, "LAK": -0.5, "HSE06": -0.54}}, {"line": "Ga 2p of atom 35", "is": "the nearest metal to an H on metal", "neighbours": "O at 1.80, 1.89 and 1.90 Å; H at 1.58 Å; nearest metal In at 3.05 Å", "from_the_defect_Å": 1.58, "in_the_perfect_film": "O at 1.80, 1.86, 1.86 and 1.87 Å; nearest metal Zn at 3.01 Å", "moved_from_there_Å": 0.15, "initial-state_shift_in_r²SCAN_eV": -0.17, "of_which_the_change_from_the_perfect_film_eV": -0.06, "shift_with_the_hole_eV": {"r²SCAN": -0.29, "LAK": -0.31, "HSE06": -0.31}}], "other_atoms_within_4_Å": {"columns": "the atom (and its neighbours), its distance from the defect in Å, its initial-state shift in r²SCAN, and the change in that from the perfect film, in eV", "rows": ["O 147 (InGaZn, was InGaZn2) 2.33 -0.27 -0.12", "In 22 (4 O and 1 H, was 5 O) 2.35 0.05 0.18", "O 134 (InGa2) 2.51 0.14 -0.11", "Ga 24 (4 O, was 5 O) 2.55 -0.72 -0.65", "O 96 (InGaZn) 2.67 -0.24 0.04", "Zn 66 (4 O) 2.70 0.40 0.18", "O 105 (Ga2Zn) 2.85 0.32 -0.19", "O 77 (InGaZn) 2.92 -0.75 -0.32", "O 128 (Ga2Zn) 3.15 -0.15 -0.23", "O 94 (InZn2) 3.22 -0.29 0.11", "Ga 33 (4 O) 3.27 -0.49 -0.28", "Zn 69 (4 O) 3.38 0.44 -0.18", "Zn 53 (4 O) 3.46 -0.09 -0.07", "O 98 (Zn4, was Zn5) 3.59 0.27 -0.12", "In 8 (6 O, was 5 O) 3.61 -0.29 -0.15", "O 104 (InGaZn2, was GaZn2) 3.66 -0.28 -0.10"]}, "initial-state_shifts_in_r²SCAN_of_the_cell's_95_O": {"mean_change_from_the_perfect_film_of_the_10_within_4_Å_eV": -0.17, "greatest_eV": {"here": 0.86, "at_the_same_sites_in_the_perfect_film": 0.95}, "number_over_+0.8_eV": {"here": 3, "at_the_same_sites_in_the_perfect_film": 4}}, "rough_addition_to_the_shifts_beside_the_defect_if_it_were_alone,_with_no_background_or_free_carriers,_as_a_point_charge_in_the_film's_calculated_static_permittivity_eV": 0.23, "mean_seconds_for_one_hole_on_16_vCPUs,_with_the_last_two_starting_from_r²SCAN's_orbitals": {"the start in PBEsol": 254, "r²SCAN": 425, "LAK": 470, "HSE06": 2785}, "run_times": ["r²SCAN ground state, with core levels and field gradients, in VASP, 2 runs (168 atoms): 605 to 772 s each on 16 vCPUs (AMD EPYC).", "single points with a core hole in r²SCAN, then LAK, then HSE06, in VASP, 2 runs (168 atoms): 3,626 to 4,244 s each on 16 vCPUs (AMD EPYC, Intel Xeon).", "LAK ground state, with core levels and field gradients, in VASP (168 atoms): 689 s on 16 vCPUs (Intel Xeon).", "HSE06 ground state, with core levels and field gradients, in VASP (168 atoms): 4,182 s on 16 vCPUs (AMD EPYC)."]}